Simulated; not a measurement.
{"fragment": "BF3", "formula": "BF3", "face": "Rh(211)", "about": "Part of a network of reactions for the thermal atomic layer deposition of Rh on itself. The slab was cut from the crystal at rev-vdW-DF2's lattice (a = 3.811 Å), and is 8.4 Å thick, with its lowest 50% of atoms held. It has (111) terraces three atoms wide, between (100) steps. In rev-vdW-DF2's tests of this slab with Cl, CO and an adatom, a finer k-mesh than the energies' moved an energy of adsorption by up to 0.02 eV (1.3%), a wider cell (where the site was the same) by 0.006 eV (0.4%), and more held layers by 0.03 eV (1.7%), where the percentages are of those energies' mean size. The clean slab has no moment in rev-vdW-DF2, but r²SCAN+rVV10 has a magnetic state that is 2 meV an atom lower, which isn't used.", "method": "Plane-wave PAW DFT. rev-vdW-DF2 made the structures and vibrations, from starts that learned potentials proposed, and r²SCAN+rVV10, optB88-vdW and RPBE are single points on those structures. optB88-vdW is close kin to rev-vdW-DF2, so their agreement shows little, and RPBE has no dispersion, so it binds large fragments too weakly. A star marks what is adsorbed. Each fragment is alone in its cell on a clean face, where a film that grows is crowded and rough. Energies are electronic, with no zero-point energy unless they say so. The slab is Rh72, with its lowest 36 atoms held, in a cell of 1.07 nm² by 25 Å, with a dipole correction. Its k-mesh is 2×2 shifted for structures and 3×3 for energies, which are extrapolated from a Gaussian smearing of 0.2 eV. Each energy had a search for lower electronic states. rev-vdW-DF2's also tested for a magnet, and the other methods have spin only where it found one. Free molecules and solids were relaxed in rev-vdW-DF2 too, in cells and meshes of their own, and each method has one cutoff for them and the slab. Atoms count as bonded within 1.22 times the sum of their covalent radii plus 0.1 Å, and hollows of different stacking aren't told apart. Wavenumbers are with the slab held still, so by the reduced mass the stretch of a bond to one of its atoms is too low, by up to about half where that atom is much the lighter.", "search": "The learned potential PET-MAD relaxed 112 starts, which were made by docking it at random sites. It then tried 64 changes to the lowest. Another learned potential relaxed 144 more starts. DFT relaxed 5 of the proposed structures.", "known_errors": ["Against 9 binding energies of H, O and small molecules on Ru, Rh and Ir, derived from measurements, the mean absolute error was 0.33 eV (29% of the mean size) in rev-vdW-DF2, 0.49 (43%) in r²SCAN+rVV10, 0.33 (29%) in optB88-vdW and 0.29 (25%) in RPBE. In rev-vdW-DF2, all of them were too strong. RPBE's error is mostly that of NH₃ and two alkanes, which it binds too weakly or not at all. In rev-vdW-DF2, 7 differences between them of over 0.2 eV (0.61 on average) were 25% off, and 100% had the right sign. So rev-vdW-DF2 missed our pass mark (0.2 eV and 25%, with differences under 50% off and 85% right in sign). Trends between faces are barely tested. No measured case had a halogen, a precursor or a large ligand, or was on Mo or a compound.", "A random 75 early fragments were searched again, about three times as hard and from another seed. In rev-vdW-DF2 that found a state over 0.1 eV lower (3% of a mean formation energy) in 6 of them, by at most 0.8 eV. The larger ones among them had had about 50 to 65 starts on PET-MAD, where later ones have 112."], "adsorption_energy_eV": {"reaction": "BF3(g) → BF3*", "rev-vdW-DF2": -0.25, "r²SCAN+rVV10": -0.4, "optB88-vdW": -0.33, "RPBE": 0.11, "range": "0.51 eV, 187% of their mean size (0.15 eV without RPBE)", "signs": "differ, but only by RPBE's"}, "formation_energy_eV": {"reaction": "3 HF(g) + BH3(g) → BF3* + 3 H2(g)", "rev-vdW-DF2": -4.4, "r²SCAN+rVV10": -4.69, "optB88-vdW": -4.56, "RPBE": -3.69, "range": "1.00 eV, 23% of their mean size (0.29 eV without RPBE)", "signs": "agree"}, "desorption": {"about": "Whole, by detailed balance with an ideal gas, assuming that every collision sticks with no barrier, on 15 sites a nm². It may react sooner. The adsorbate's atoms vibrate harmonically on a rigid slab, with imaginary modes and those under 50 cm⁻¹ raised to that, which understates the entropy of what is loosely bound.", "°C": [200, 300, 400], "rev-vdW-DF2_zero_point_change_on_adsorbing_eV": 0.01, "free_energy_of_adsorption_at_10_Pa_eV": {"rev-vdW-DF2": [0.79, 0.99, 1.19], "r²SCAN+rVV10": [0.64, 0.84, 1.04], "optB88-vdW": [0.71, 0.91, 1.11]}, "log10_rate_constant_per_s": {"rev-vdW-DF2": [12.4, 12.7, 12.8], "r²SCAN+rVV10": [10.8, 11.4, 11.7], "optB88-vdW": [11.6, 12.0, 12.2], "range": [1.6, 1.3, 1.1]}, "unbound_at_this_structure_or_too_weakly_bound_for_a_rate_in": ["RPBE"]}, "in_rev-vdW-DF2": {"bonded": "no bond to the slab", "bonds_to_the_slab_Å": "none, and the nearest contact is 2.98 Å", "own_bonds_Å": {"F1–B2": 1.32, "B2–F3": 1.33, "B2–F4": 1.32}, "bader_charge_e": -0.07, "bader_charges_e": {"F1": -0.83, "B2": 2.44, "F3": -0.84, "F4": -0.83}, "work_function_eV": {"clean": 5.15, "with_it": 5.04}, "largest_move_of_a_slab_atom_Å": 0.01, "wavenumbers_cm-1": "14 18 23 44 57 62 452 452 615 846 1365 1399", "poses_and_their_eV_above_it_on_the_structures_mesh": [["no bond to the slab", 0.0], ["no bond to the slab", 0.03], ["B to 1 Rh; F to 1 Rh", 0.07]], "structure_Å": "F1 0.00 0.00 2.45; B2 0.50 -1.22 2.48; F3 -0.32 -2.26 2.63; F4 1.80 -1.42 2.45"}, "run_times": ["a search for a fragment's poses with the learned potential PET-MAD (76 atoms): 338 s on 16 vCPUs (AMD EPYC).", "relaxations with a learned potential, and not DFT (76 atoms): 17 s on one shared H100.", "rev-vdW-DF2 relaxation of a slab, 6 runs (72 to 76 atoms): 34 to 257 s each on 16 vCPUs (AMD EPYC, Intel Xeon).", "rev-vdW-DF2 single point on a slab, with a search for lower electronic states, 3 runs (72 to 76 atoms): 25 to 623 s each on 16 vCPUs (AMD EPYC, Intel Xeon).", "r²SCAN+rVV10 single point on a slab, with a search for lower electronic states, 2 runs (72 to 76 atoms): 122 to 142 s each on 16 vCPUs (AMD EPYC).", "optB88-vdW single point on a slab, with a search for lower electronic states, 2 runs (72 to 76 atoms): 38 to 68 s each on 16 vCPUs (AMD EPYC).", "RPBE single point on a slab, with a search for lower electronic states, 2 runs (72 to 76 atoms): 29 to 154 s each on 16 vCPUs (AMD EPYC, Intel Xeon).", "rev-vdW-DF2 force constants of an adsorbate by finite differences in the DFT code (76 atoms): 377 s on 16 vCPUs (AMD EPYC)."]}